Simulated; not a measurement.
{"formula": "Pt9Al2Sn", "space_group": "P4/mmm", "property": "Mössbauer parameters", "of": {"nucleus": "119Sn"}, "method": {"name": "r²SCAN", "program": "dft", "known_error": "In our tests its isomer shifts missed 27 measured ones by 0.12 mm/s on average, and its splittings were typically a quarter off, and too large for tin(II)."}, "notes": ["The parameters are for atoms at rest. Velocities are for the γ ray of 23.87 keV. The splitting has the sign of eQVzz, for the excited level's tabulated quadrupole moment Q of −132 mb (Stone, IAEA, INDC(NDS)-0833, 2021).", "The isomer shift is against CaSnO₃ or SnO₂, from the density at the nucleus by a straight line that is fitted to the measured shifts of 27 sites. How well it ranks similar crystals hasn't been tested.", "Spin–orbit coupling is left out, which can move the gradients at and beside Pt and Sn. In our tests it moved some heavy elements' by next to nothing, and Bi's in Bi₂Se₃ by over half."], "structure": {"cell": {"a": 3.933, "c": 11.826}, "sites": [["Pt", "1a", 0, 0, 0], ["Pt", "2e", 0, 0.5, 0.5], ["Pt", "2g", 0, 0, 0.338], ["Pt", "4i", 0, 0.5, 0.1771], ["Al", "2h", 0.5, 0.5, 0.3382], ["Sn", "1c", 0.5, 0.5, 0]], "relaxed_in": "r²SCAN", "starting_structure": "a calculated one from the Alexandria database"}, "values": {"sites": {"Sn": {"isomer_shift_mm_per_s": 1.52, "quadrupole_splitting_mm_per_s": -0.32, "Vzz_1e21_V_per_m2": 3.84, "asymmetry": 0, "Vzz_axis": "along c"}}}, "ground_state": {"method": "r²SCAN", "program": "dft", "energy_above_hull_meV_per_atom": 7, "magnetic_order": "none"}, "notes_on_the_results": {"notes": ["By Löwdin's projections, Sn's valence shell holds 1.47 s and 2.58 p electrons, of which the p orbital along the axis of Vzz holds 0.84 electrons, and the two across it 0.87 each on average. These counts move charge from anions to cations, so they compare only between sites with like neighbours, and to about 0.03 electron. In our tests an imbalance of under 0.2 electron followed the gradient poorly. In a few test crystals an s electron was worth about +3.6 mm/s of shift, and a p electron −0.4.", "The remaining notes are on the crystal's structure and ground state.", "Spin–orbit coupling takes the ground state's density of states at the Fermi level from 0.54 to 0.41 per eV per atom."]}, "run_times": {"this_property": ["r²SCAN single point with electric field gradients (12 atoms, 1,014 k-points): 14 s on 16 vCPUs (Intel Xeon).", "r²SCAN single point with electric field gradients (12 atoms, 486 k-points): 40 s on 4 vCPUs (Intel Xeon).", "r²SCAN single point (12 atoms, 486 k-points): 44 s on 4 vCPUs (Intel Xeon).", "Together these used 9.3 vCPU-minutes."]}}